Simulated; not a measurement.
{"formula": "MnPd8Zn2", "space_group": "C2/m", "property": "magnetic ground state among collinear orders", "method": {"name": "r²SCAN", "program": "dft", "known_error": "On metals of V to Ni other than oxides and halides in our tests, it told rightly whether a magnet has a net moment or is an antiferromagnet in 82 of 96, made strong magnets' net moments 14% too large on average, and gave moments to 13 of 22 that have no magnetic order. Its competing phases and elements may have used any of our builds. Put on one zero, their energies agreed within 0.13 meV per atom in nine of ten, but about one magnetic run in fifty ended in another state."}, "notes": ["The moments are spins alone, and a site's is that within a sphere whose radius is about 0.4 of its atom's shortest bond.", "A label such as Pd1 counts that element's sites, in the structure's order.", "Plain r²SCAN's moments in the antiferromagnetic metals that we tested were about right where the measured ones are large, but 1 to 2 μB too high where those are about 2 μB or less. Plain r²SCAN also gives moments, small or large, to many metals that have no magnetic order."], "caution": "Some of these results are doubtful; see the notes after them.", "structure": {"cell": {"a": 13.697, "b": 3.988, "c": 6.178, "beta": 107.5}, "sites": [["Mn", "2a", 0, 0, 0], ["Pd", "4i", 0.0993, 0, 0.4619], ["Pd", "4i", 0.1798, 0, 0.9203], ["Pd", "4i", 0.3559, 0, 0.8003], ["Pd", "4i", 0.4561, 0, 0.2702], ["Zn", "4i", 0.2762, 0, 0.3522]], "relaxed_in": "r²SCAN", "starting_structure": "a calculated one from the Alexandria database"}, "values": {"magnetic_order": "antiferromagnetic", "kind_of_order_is_decided_in_this_method": true, "net_moment_μB_per_formula_unit": 0.0, "site_moments_μB": {"Mn": [4.18, -4.18], "Pd1": [0.03, -0.03], "Pd2": [0.08, -0.08], "Pd3": [0.04, -0.04], "Pd4": [0.06, -0.06]}, "list_of_orders": [{"order": "the ground state's order (spins opposed in none of the Mn–Mn pairs at 3.99 Å, all at 6.18 Å and none at 7.13 Å)", "energy_meV_per_magnetic_atom": -13.9}, {"order": "spins opposed in none of the Mn–Mn pairs at 3.99 Å, all at 6.18 Å and all at 7.13 Å", "energy_meV_per_magnetic_atom": -13.3}, {"order": "spins opposed in all of the Mn–Mn pairs at 3.99 Å, all at 6.18 Å and half at 7.13 Å", "energy_meV_per_magnetic_atom": -7.9}, {"order": "spins opposed in all of the Mn–Mn pairs at 3.99 Å, none at 6.18 Å and half at 7.13 Å", "energy_meV_per_magnetic_atom": -4.8}, {"order": "parallel spins", "energy_meV_per_magnetic_atom": 0}]}, "ground_state": {"method": "r²SCAN", "program": "dft", "energy_above_hull_meV_per_atom": 22}, "notes_on_the_results": {"notes": ["By their coarse meshes of k-points, the list's energies can be several meV off.", "Spins are parallel out to 3.99 Å, and opposed in all of the Mn–Mn pairs at 6.18 Å and in none at 7.13 Å. The spins form alternating (001) layers, 5.9 Å apart.", "This is the lowest state found from six collinear starts. The list's distances and energies, per Mn, are from rougher runs with fewer k-points, on the structure relaxed from parallel spins. With the full k-points, and relaxed only where that promised a gain, this state lies 12.2 meV per Mn below parallel spins. Relaxing this order promised next to no gain, so its structure is the one to which the parallel start relaxed. The list leaves out further states, from −2.3 up.", "By our own fit to the orders' energies, the couplings compete. So a non-collinear order, which this search leaves out, may be lower."]}}